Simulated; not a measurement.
{"formula": "SrSe", "space_group": "Fm-3m", "property": "the gap and the moments in a hybrid functional", "method": {"name": "a hybrid functional, starting from the crystal as relaxed in r²SCAN+rVV10", "program": "dft", "settings": {"hybrid": "r2SCANh"}, "run_in": "r²SCANh", "as_run": ["The DFT code calculated the crystal as relaxed in r²SCAN+rVV10, with no atom moved, in r²SCANh, which has 10% exact exchange at every range, with the rest of exchange and correlation from r²SCAN."], "in_general": "Bands and any moments are made self-consistent in the hybrid from the ground state's magnetic order, with atoms held and without spin–orbit coupling. The less a crystal screens, the more exact exchange it needs. In our tests against 125 nonmagnetic solids' measured gaps, HSE06 was mostly nearer where PBE0 gave under 5 eV, which averaged 0.5 too wide. PBE0 was nearer above. Beyond 6.5 eV both fell short. The DFT code gives the levels and the moments, and our own scripts find the band edges among them."}, "notes": ["The DFT code calculated the crystal as relaxed in r²SCAN+rVV10, with no atom moved, in r²SCANh, which has 10% exact exchange at every range, with the rest of exchange and correlation from r²SCAN."], "values": {"band_gap_by_r²SCANh_in_eV": 3.19}, "structure": {"cell": {"a": 6.242}, "sites": [["Sr", "4a", 0, 0, 0], ["Se", "4b", 0.5, 0.5, 0.5]], "relaxed_in": "r²SCAN+rVV10", "starting_structure": "a measured one from the Crystallography Open Database"}, "notes_on_the_results": {"notes": ["Band gap (r²SCANh): 3.19 eV, indirect, from Γ to X. The least direct gap is 3.80 eV, at X. r²SCAN+rVV10's own gap is 2.59 eV, and its least direct gap is 3.18 eV."]}, "run_times": {"this_calculation": ["r²SCANh single point with band energies (2 atoms, 5×5×5 k-mesh, bands at 1 k-point): 3 s on 16 vCPUs (Intel Xeon)."]}}